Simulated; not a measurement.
{"formula": "KYbP2O7·2H2O", "space_group": "P2_1/c", "property": "relaxed structure and formation energy", "method": {"name": "r²SCAN", "program": "dft", "known_error": "On oxides and halides in our tests, it missed measured formation enthalpies by 0.07 eV per atom and volumes by 1% on average. Its competing phases and elements may have used any of our builds. Put on one zero, their energies agreed within 0.13 meV per atom in nine of ten, but about one magnetic run in fifty ended in another state."}, "notes": ["The values with spin–orbit coupling rest on a further run, with no atom moved and the spins started along c. All the others leave it out.", "The hull is built from a list of measured and predicted phases of these elements, in the same method. Most of those were relaxed by a learned potential and then loosely by DFT, which in a few left the potential's cell as it was.", "The formation energy leaves out zero-point energy, which matters with so much hydrogen.", "A label such as H1 counts that element's sites, in the structure's order.", "The formation energy is relative to bcc K, fcc Yb, H₂ molecules, black P (measured enthalpies usually start from red P or else from white P, which lies higher) and O₂ molecules.", "r²SCAN binds trivalent Yb too weakly, by about 0.6 eV for each Yb atom beyond its usual error, and divalent YbCl₂ by 0.4, in our tests against measurement. It also puts Yb's filled 4f levels too high, which narrows the gap of a compound of divalent Yb or closes it.", "Beside the open 4f shell of trivalent Ce, Eu or Yb, the gap in r²SCAN usually opens at the 4f levels, and was 4 to 8 times too narrow in our tests on five oxides.", "With spin–orbit coupling a gap in r²SCAN is usually too narrow, so it needn't be nearer the real one than the gap without.", "r²SCAN can choose the wrong magnetic order, or give one to a crystal that really has none."], "caution": "Some of these results are doubtful; see the notes after them.", "values": {"formation_energy_eV_per_atom": -2.179, "energy_above_hull_meV_per_atom": 16, "cohesive_energy_eV_per_atom": 4.8, "band_gap_eV": 1.01, "gap_is_direct": true, "least_direct_gap_eV": 1.01, "density_g_per_cm3": 3.51, "volume_Å3_per_atom": 11.73, "magnetic_order": "ferromagnetic", "kind_of_order_is_decided_in_this_method": false, "net_moment_μB_per_formula_unit": 1.0, "formation_energy_with_spin_orbit_eV_per_atom": -2.186, "band_gap_with_spin_orbit_eV": 0.82, "dimensions_of_bonding": 3, "is_polar": false, "nearest_neighbours_Å": {"H–O": 0.97, "P–O": 1.51, "Yb–O": 2.21, "K–O": 2.67}, "neighbours": {"K": "10 O at 2.67 to 3.37 Å [1 more O at 3.53 Å]", "Yb": "7 O at 2.21 to 2.39 Å", "H1, H2 and H3": "1 O at 0.98 Å, facing 1 O at 1.77 to 1.92 Å (O–H···O 161 to 172°)", "H4": "1 O at 0.97 Å, facing 1 O at 2.23 Å (O–H···O 151°)", "P1 and P2": "4 O at 1.51 to 1.63 Å", "O1, O2, O8 and O9": "1 P at 1.51 to 1.52 Å, 1 Yb at 2.22 to 2.29 Å and 1 K at 2.67 to 2.95 Å", "O3": "1 P at 1.52 Å, 1 Yb at 2.31 Å and 1 K at 3.20 Å", "O4": "2 H at 0.98 Å (103° apart) and 2 K at 2.85 and 3.19 Å (K–O–K 113°)", "O5": "2 H at 0.97 and 0.98 Å (109° apart) and 1 Yb at 2.39 Å", "O6": "2 P at 1.63 Å (120° apart) and 1 K at 2.88 Å", "O7": "1 P at 1.51 Å, 1 Yb at 2.21 Å and 2 K at 3.23 and 3.37 Å"}, "shortest_distances_of_other_pairs_Å": {"K–P": 3.5, "K–Yb": 3.95}, "lowest_mixture_of_other_formulas": [{"formula": "KH2PO4", "space_group": "Fdd2", "share_of_atoms": 0.471, "formation_energy_eV_per_atom": -1.964, "structure_is_from": "the Materials Project"}, {"formula": "YbPO4", "space_group": "I4_1/amd", "share_of_atoms": 0.353, "formation_energy_eV_per_atom": -3.079, "structure_is_from": "the Materials Project"}, {"formula": "H2O", "space_group": "Cmc2_1", "share_of_atoms": 0.176, "formation_energy_eV_per_atom": -1.045, "structure_is_from": "the Materials Project"}], "energy_above_that_mixture_meV_per_atom": 16}, "structure": {"cell": {"a": 7.69, "b": 10.395, "c": 9.996, "beta": 93.02}, "sites": [["K", "4e", 0.2469, 0.2197, 0.349], ["Yb", "4e", 0.2502, 0.6204, 0.1711], ["H", "4e", 0.0339, 0.1888, 0.0368], ["H", "4e", 0.2137, 0.4956, 0.4549], ["H", "4e", 0.0735, 0.0749, 0.1309], ["H", "4e", 0.3464, -0.1122, 0.9599], ["P", "4e", 0.1043, 0.6052, 0.8336], ["P", "4e", 0.4663, 0.6481, 0.8746], ["O", "4e", 0.002, 0.5101, 0.2144], ["O", "4e", 0.0871, 0.7161, 0.7349], ["O", "4e", 0.0767, 0.6461, 0.9769], ["O", "4e", 0.1218, 0.1229, 0.0572], ["O", "4e", 0.2799, 0.555, 0.4006], ["O", "4e", 0.3042, 0.5531, 0.8308], ["O", "4e", 0.3701, 0.0691, 0.637], ["O", "4e", 0.4368, 0.6907, 0.0171], ["O", "4e", 0.4569, 0.74, 0.2778]], "relaxed_in": "r²SCAN", "before_relaxation": {"source": "a calculated one from the Materials Project", "space_group": "P2_1/c", "cell": {"a": 7.786, "b": 11.038, "c": 10.366, "beta": 91.15}, "sites": [["K", "4e", 0.2324, 0.2022, 0.3756], ["Yb", "4e", 0.2526, 0.6288, 0.1742], ["H", "4e", 0.0556, 0.1778, 0.0954], ["H", "4e", 0.176, 0.5488, 0.4495], ["H", "4e", 0.1948, 0.0798, 0.123], ["H", "4e", 0.3304, 0.0222, 0.9013], ["P", "4e", 0.0982, 0.6074, 0.8418], ["P", "4e", 0.4681, 0.6415, 0.8663], ["O", "4e", 0.0037, 0.5056, 0.1962], ["O", "4e", 0.069, 0.7161, 0.7522], ["O", "4e", 0.0778, 0.6463, 0.9825], ["O", "4e", 0.1437, 0.1282, 0.054], ["O", "4e", 0.2801, 0.5587, 0.3998], ["O", "4e", 0.2972, 0.5612, 0.8242], ["O", "4e", 0.3808, 0.057, 0.6557], ["O", "4e", 0.4495, 0.6726, 0.0091], ["O", "4e", 0.4713, 0.7481, 0.278]]}}, "notes_on_the_results": {"notes": ["DFT reaches this structure both by itself and after a learned potential has taken the relaxation's first steps. No distortion of lower symmetry was looked for, except any that an order of spins or orbitals brings, so the crystal may be unstable against one.", "Another state ties with parallel spins, which are shown by convention.", "The lowest orders that were compared lie within 1 meV per magnetic atom of each other, so in this method the crystal would order only below about 10 K, if at all, unless other pairs of spins couple more strongly.", "Through its 7 O, Yb shares corners with 6 P. Through its 4 O, each P shares corners with 3 Yb and 1 P (P–O–P 120°). That count leaves out K.", "Another structure of this formula, one from the Materials Project in space group P2_1/c too but with its atoms arranged differently, lies 11 meV per atom above the crystal.", "The magnetic order is undecided, since the lowest states are too close to rank with confidence.", "The gap depends on the order: in r²SCAN and on the same k-points, another state, with opposed spins and no net moment, has a gap that is 0.07 eV wider.", "The band gap is direct, at the zone-boundary point k = (0.5, 0, 0). Both edges of the gap belong to the minority spin. Here k is in the reciprocal axes of the conventional cell.", "Its band edges weren't searched for again with spin–orbit coupling, so its gap with that may be too wide."]}, "run_times": {"relaxation_and_ground_state": ["The learned potential PET-MAD, first guess at the structure, which DFT may not use (68 atoms): 46 s on 4 vCPUs (AMD EPYC).", "r²SCAN single point, 20 runs: from 9 s (68 atoms, 12 k-points, light settings) to 2.3 min (68 atoms, 54 k-points, spin-polarised) on 16 vCPUs (AMD EPYC), summing to 12 min.", "r²SCAN relaxation, 3 runs (68 atoms, spin-polarised): from 40 s (16 k-points, 2 steps) to 2.5 min (24 k-points, 10 steps) on 16 vCPUs (AMD EPYC), summing to 4.8 min.", "r²SCAN single point with band energies, 3 runs (68 atoms, spin-polarised): from 33 s (12 k-points, bands at 14 k-points) to 2.2 min (54 k-points, bands at 60 k-points) on 16 vCPUs (AMD EPYC), summing to 3.7 min.", "r²SCAN+SOC single point with band energies (68 atoms, 12 k-points, bands at 14 k-points): 1.9 min on 16 vCPUs (AMD EPYC).", "Together these used 6.1 vCPU-hours."]}}